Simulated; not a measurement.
{"conductor": "CoSi2 (fluorite)", "boundary": "Σ11 (113)[1-10] symmetric tilt boundary", "disorientation_deg": 50.5, "guest": "Cu in place of Si", "series": ["The resistance that guests add to the Σ11 (113)[1-10] symmetric tilt boundary of CoSi2 (fluorite)", "The resistance that Cu adds to conductors' grain boundaries"], "method": "Landauer transmission at zero bias between two semi-infinite perfect crystals, from plane-wave PAW DFT in our DFT code, in r²SCAN, PBEsol and LAK (the meta-GGA of Lebeda, Aschebrock and Kümmel), all on one structure. The junction's potential comes from a slab of 181 atoms, with about 15 Å or more of each crystal, k-points that span 38 Å or more, a Gaussian smearing of 0.1 eV and no search for lower electronic states. Each crystal's potential comes from a bulk run of its own. The plane waves fade out smoothly around 510 eV in r²SCAN, 390 eV in PBEsol and 570 eV in LAK. The conductance per area, G, is averaged over the electrons' energies at 300 K, with the atoms at rest, and is summed over 444 inequivalent k-points in r²SCAN, which the program refined. With G₁ and G₂ the perfect crystals' ballistic conductances, the specific resistance is 1/G − (1/G₁ + 1/G₂)/2, a formula that takes the arriving electrons' directions to be randomised. 1 fΩ m² is 10⁻¹⁵ Ω m². Those sizes and methods are of the cell with 2.13 guests per nm². The clean boundary has the same cutoffs, in its own repeat.", "structure_found_by": "The clean boundary is flat, ordered and at 0 K. 2,272 trials on interatomic potentials, ranked by the learned potential PET-MAD, proposed its forms, at the crystal's own composition. r²SCAN relaxed the best in a periodic bicrystal, whose boundaries are about 12 Å apart, and this is the lowest that ended soundly, or the simplest that ties with it. It was then set between two perfect crystals at r²SCAN's lattice, which were held at the offset of that bicrystal's grains, and r²SCAN relaxed the 18 Å between them again, in a slab with about 7 Å or more of each. At 1.07 guests per nm², a learned potential proposed the guest's sites, r²SCAN relaxed 10 of them, and the lowest sound one was taken. Each denser cell starts from that site in a smaller repeat, with no new search, so it needn't be the lowest form at its coverage, and whether it would form wasn't calculated. Every cell was relaxed as a bicrystal with guests at one of its two boundaries, whose grains could part and slide, and then between perfect crystals as the clean one was. The guests are an ordered array, and not a random one. The dilute guest had no moment over 0.1 μB, so no cell has spin.", "tests": "On 15 ordered grain boundaries in 11 conductors, 25 Å of each crystal in the slab changed the resistance by at most 0.5%. Relaxing a region about 10 Å thicker around each of those boundaries changed its resistance by at most 2%. As a second code, SIESTA with TBtrans repeated 200 of our smaller ordered boundaries in PBEsol, on the same structures and by the same formula. Of those, 95 had a guest, and 183 were drawn at random. It gave no result on 2 more. Our DFT code's whole resistance differed from SIESTA's by a median 1.3%, and by at most 20%. In seven null tests, in which the guest was the host's own atom in a shaken supercell, the resistance came within 1.5% of the clean boundary's, and our margin for a real change is twice that. Without the refined run, what the guests add in the main method moved by a median 0.2% of the clean boundary's resistance, and by at most 3%, in 51 cells of 19 cases. A null test at copper's coherent twin was then 3.6% off, so without that run the margin is 7% at a boundary that reflects under a tenth.", "lab_check": "We found no usable measurement of what a known amount of an impurity adds to a boundary's resistance. On elemental metals' clean boundaries this method missed its lab check, as in earlier studies, since real polycrystals resisted up to several times as much.", "the_dilute_site": {"about": "In r²SCAN, PBEsol and RPBE, on r²SCAN's structures, scaled to each method's lattice, at a fixed length and at 0 K. A negative energy favours the boundary over the guest's lowest such site in the bulk. In 20 tests, twice the area moved such an energy by about 0.04 eV on average (3 to 6% of the mean size), and by 0.2 eV at most. The lab check above isn't of these energies.", "sort": "in place of Si", "distance_from_the_boundary's_plane_A": 1.16, "segregation_energy_eV": {"r²SCAN": -1.27, "PBEsol": -1.22, "RPBE": -1.06}}, "by_coverage": [{"guests_per_nm2": 1.07, "guests'_spacing_along_their_rows_and_between_those_A": [8.4, 11.1], "doubts": ["Some of these results are doubtful; see the notes after them."], "results": {"r²SCAN": {"specific_resistance_fOhm_m2": 1.76, "conductance_per_fOhm_m2": 0.3331, "perfect_crystal's_ballistic_conductance_per_fOhm_m2": 0.802, "percent_of_channels_reflected": 58.5, "program's_estimate_of_the_k_sum's_error_in_the_conductance_percent": 0.6}, "PBEsol": {"specific_resistance_fOhm_m2": 1.68, "conductance_per_fOhm_m2": 0.3432, "perfect_crystal's_ballistic_conductance_per_fOhm_m2": 0.811, "percent_of_channels_reflected": 57.7, "program's_estimate_of_the_k_sum's_error_in_the_conductance_percent": 0.6}, "LAK": {"specific_resistance_fOhm_m2": 1.81, "conductance_per_fOhm_m2": 0.3262, "perfect_crystal's_ballistic_conductance_per_fOhm_m2": 0.794, "percent_of_channels_reflected": 58.9, "program's_estimate_of_the_k_sum's_error_in_the_conductance_percent": 0.5}}, "clean_boundary's_specific_resistance_fOhm_m2": {"r²SCAN": 1.99, "PBEsol": 1.87, "LAK": 2.06}, "added_resistance_fOhm_m2": {"r²SCAN": -0.23, "PBEsol": -0.19, "LAK": -0.26}, "added_as_percent_of_the_clean": {"r²SCAN": -12, "PBEsol": -10, "LAK": -12}, "agreement": "All 3 methods with a value have it lower the resistance, by 10% to 12%.", "in_r²SCAN": {"guest's_neighbours_within_1.25_times_its_shortest_bonds_A": {"Si": [2.25, 2.35, 2.39, 2.59, 2.69, 2.74], "Co": [2.34, 2.37, 2.51, 2.56]}, "widening_over_the_clean_boundary_A": -0.01, "grains'_slide_from_the_start_A": 0.02, "largest_change_in_a_distance_under_3.5_A_from_the_start_A": 0.02, "guest's_Bader_charge_e": "left out, as the program doubted its basins"}, "notes_on_the_results": {"doubts": ["In r²SCAN and PBEsol and LAK this cell or the clean one lacks the second, refined self-consistent run, so their difference is less sure."]}}, {"guests_per_nm2": 2.13, "guests'_spacing_along_their_rows_and_between_those_A": [6.5, 7.2], "doubts": ["Some of these results are doubtful; see the notes after them."], "results": {"r²SCAN": {"specific_resistance_fOhm_m2": 1.64, "conductance_per_fOhm_m2": 0.3461, "perfect_crystal's_ballistic_conductance_per_fOhm_m2": 0.802, "percent_of_channels_reflected": 56.8, "program's_estimate_of_the_k_sum's_error_in_the_conductance_percent": 0.6}, "PBEsol": {"specific_resistance_fOhm_m2": 1.59, "conductance_per_fOhm_m2": 0.3534, "perfect_crystal's_ballistic_conductance_per_fOhm_m2": 0.81, "percent_of_channels_reflected": 56.4, "program's_estimate_of_the_k_sum's_error_in_the_conductance_percent": 0.5}, "LAK": {"specific_resistance_fOhm_m2": 1.67, "conductance_per_fOhm_m2": 0.342, "perfect_crystal's_ballistic_conductance_per_fOhm_m2": 0.796, "percent_of_channels_reflected": 57.0, "program's_estimate_of_the_k_sum's_error_in_the_conductance_percent": 0.5}}, "clean_boundary's_specific_resistance_fOhm_m2": {"r²SCAN": 1.99, "PBEsol": 1.87, "LAK": 2.06}, "added_resistance_fOhm_m2": {"r²SCAN": -0.34, "PBEsol": -0.28, "LAK": -0.4}, "added_as_percent_of_the_clean": {"r²SCAN": -17, "PBEsol": -15, "LAK": -19}, "agreement": "All 3 methods with a value have it lower the resistance, by 15% to 19%.", "in_r²SCAN": {"guest's_neighbours_within_1.25_times_its_shortest_bonds_A": {"Si": [2.24, 2.35, 2.39, 2.6, 2.67, 2.73], "Co": [2.33, 2.36, 2.51, 2.56]}, "widening_over_the_clean_boundary_A": -0.03, "grains'_slide_from_the_start_A": 0.1, "largest_change_in_a_distance_under_3.5_A_from_the_start_A": 0.1, "guest's_Bader_charge_e": "left out, as the program doubted its basins"}, "notes_on_the_results": {"doubts": ["In r²SCAN and PBEsol and LAK this cell or the clean one lacks the second, refined self-consistent run, so their difference is less sure."]}}], "the_boundary": {"about": "In r²SCAN, for the clean boundary in the periodic bicrystal. A bond joins unlike atoms within 2.88 Å. An atom is disturbed if its neighbours lie, as a root mean square, over a tenth of the shortest bond from their places in either grain.", "lattice_constants_A": [5.316, 5.316, 5.316], "energy_J_m2": 1.024, "excess_volume_A3_per_A2": 0.06, "repeat's_area_A2": 46.9, "the_boundary's_plane_is": "no mirror or glide plane", "disturbed_atoms_per_nm2": 44.8, "net_bonds_missing_per_nm2": -2.1, "shortest_distances_A": {"bicrystal": {"Co–Co": 2.54, "Co–Si": 2.19, "Si–Si": 2.24}, "bulk": {"Co–Co": 3.76, "Co–Si": 2.3, "Si–Si": 2.66}}}, "structure_at_2.13_guests_per_nm2": {"guest's_place_among_the_atoms_between_counted_from_0": 32, "repeat_in_the_plane_A": [[7.5173, 0.0, 0.0], [1.8793, 6.233, 0.0]], "lower_crystal": {"fills_the_heights_below_A": 2.794, "vectors_A": [[-3.7587, 0.0, 0.0], [1.8793, -6.233, 0.0], [1.8793, -2.8332, 1.6027]], "atoms_A": [["Co", 5.64, 0.643, 0.39], ["Si", 5.64, 1.776, 2.393], ["Si", 5.64, 4.042, 6.4]]}, "atoms_between_A": [["Si", 7.52, 3.476, 3.202], ["Si", 3.76, 3.473, 3.201], ["Co", 3.762, 1.201, 3.588], ["Co", 7.518, 1.203, 3.588], ["Si", 1.88, 5.17, 4.005], ["Si", 5.642, 5.168, 4.007], ["Si", 1.88, 0.626, 4.769], ["Si", 5.641, 0.634, 4.781], ["Co", 7.524, 4.608, 5.224], ["Co", 3.757, 4.606, 5.22], ["Si", 3.764, 2.338, 5.585], ["Si", 7.517, 2.34, 5.582], ["Si", 5.64, 4.055, 6.424], ["Si", 1.882, 4.044, 6.439], ["Co", 1.876, 1.745, 6.754], ["Co", 5.645, 1.757, 6.775], ["Si", 3.747, 5.724, 7.229], ["Si", 7.534, 5.731, 7.232], ["Si", 3.761, 1.203, 7.961], ["Si", 7.519, 1.188, 7.973], ["Co", 5.636, 5.205, 8.471], ["Co", 1.89, 5.172, 8.518], ["Si", 5.637, 2.919, 8.724], ["Si", 1.882, 2.829, 8.726], ["Si", 7.436, 4.658, 9.697], ["Si", 3.849, 4.603, 9.707], ["Co", 7.479, 2.386, 9.949], ["Co", 3.804, 2.347, 9.95], ["Si", 0.023, 0.064, 10.526], ["Si", 5.618, 6.189, 10.584], ["Co", 1.874, 3.996, 10.768], ["Si", 5.641, 1.705, 10.929], ["Cu", 1.89, 1.437, 10.927], ["Co", 7.574, 5.6, 11.998], ["Si", 7.66, 3.189, 12.084], ["Si", 3.597, 3.13, 12.088], ["Co", 3.68, 5.484, 12.15], ["Si", 5.631, 1.437, 13.16], ["Si", 1.851, 1.358, 13.166], ["Si", 5.637, 5.938, 13.457], ["Si", 1.843, 5.998, 13.563], ["Co", 3.726, 2.031, 14.087], ["Co", 7.519, 2.106, 14.095], ["Si", 3.742, 4.351, 14.336], ["Si", 7.498, 4.387, 14.347], ["Si", 5.611, 2.657, 15.322], ["Si", 1.874, 2.65, 15.337], ["Co", 5.623, 4.925, 15.53], ["Co", 1.858, 4.927, 15.558], ["Si", 7.506, 0.949, 16.086], ["Si", 3.738, 0.935, 16.096], ["Si", 7.494, 5.48, 16.82], ["Si", 3.747, 5.478, 16.81], ["Co", 5.621, 1.511, 17.28], ["Co", 1.864, 1.506, 17.298], ["Si", 5.623, 3.81, 17.616], ["Si", 1.862, 3.805, 17.624], ["Si", 7.501, 2.094, 18.468], ["Si", 3.745, 2.094, 18.468], ["Co", 3.745, 4.362, 18.827], ["Co", 7.499, 4.363, 18.834], ["Si", 5.623, 0.389, 19.274], ["Si", 1.863, 0.385, 19.283], ["Si", 5.621, 4.928, 20.047], ["Si", 1.864, 4.928, 20.044], ["Co", 7.5, 0.961, 20.467], ["Co", 3.745, 0.961, 20.466], ["Si", 3.743, 3.234, 20.853], ["Si", 7.501, 3.233, 20.853]], "upper_crystal": {"fills_the_heights_above_A": 21.259, "vectors_A": [[3.7587, 0.0, 0.0], [-1.8793, 6.233, 0.0], [-1.8793, 2.8332, 1.6027]], "atoms_A": [["Co", 7.502, 5.502, 12.445], ["Si", 7.502, 4.369, 14.448], ["Si", 7.502, 2.102, 18.455]]}}, "run_times": ["r²SCAN relaxation between two leads, in our DFT code (121 atoms): 16 s on one H200.", "r²SCAN relaxation of a bicrystal and its third vector, in our DFT code, 2 runs (90 to 180 atoms): 55 to 132 s each on 32 vCPUs (AMD EPYC).", "r²SCAN relaxation of a bicrystal and its third vector, in our DFT code, 2 runs (90 to 180 atoms): 11 to 14 s each on one H200.", "r²SCAN relaxation between two leads, in our DFT code, 2 runs (121 to 242 atoms): 100 to 441 s each on 32 vCPUs (AMD EPYC).", "r²SCAN transmission in our DFT code (362 atoms): 382 s on one H100.", "PBEsol transmission in our DFT code (362 atoms): 293 s on one H100.", "LAK transmission in our DFT code (362 atoms): 426 s on one H100.", "r²SCAN transmission in our DFT code, 2 runs (181 atoms): 1,387 to 4,893 s each on 32 vCPUs (AMD EPYC, Intel Xeon).", "PBEsol transmission in our DFT code, 2 runs (181 atoms): 973 to 5,811 s each on 32 vCPUs (AMD EPYC, Intel Xeon).", "LAK transmission in our DFT code, 2 runs (181 atoms): 3,809 to 7,323 s each on 32 vCPUs (AMD EPYC, Intel Xeon)."]}